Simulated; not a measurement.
{"formula": "Al4(P2S6)3", "space_group": "C2", "property": "point defect", "of": {"defect": "Al vacancy", "site": ["Al", "2a", 0, 0.3489, 0]}, "method": {"name": "r²SCAN+rVV10 supercell at one k-point, searched from several starting structures in PBEsol, corrected for its size, and set against HSE06's band edges", "program": "VASP 6.6.1, with our DFT code for the band edges and the permittivity, and pydefect 0.10.1 for the correction", "known_error": "This sort of defect wasn't checked systematically, but donors' levels deeper than 0.1 eV were 0.4 eV from measured ones on average, and anion vacancies' 0.6 eV; formation energies were 0.5 eV off for Schottky and Frenkel pairs, nearly all in halides, and a like calculation of neutral oxygen vacancies was 0.8 eV off."}, "notes": ["Charges from +3 to −3 were calculated, in a supercell of 56 atoms whose images lie 10.2 Å apart. There, at one mean-value k-point, away from Γ, VASP relaxed 22 defect structures with PBEsol, and then, with r²SCAN+rVV10, the best at each charge that the defect held. A relaxation stops, often at its first step in the second functional, once it is predicted to gain under 4 meV more in the first or 8 meV in the second, and that gain is counted. One that runs out of steps may have up to 50 meV left. The size correction (after Kumagai and Oba) uses a static permittivity of 4.6 to 11.2 by axis. Of three sites it is on the one that is lowest at a charge of +1, by 0.60 and 0.65 eV in PBEsol. Its other charges were started only there, and on another site its levels may differ.", "The remaining notes are on the crystal's structure and ground state.", "The gap in r²SCAN+rVV10 is typically 20 to 30% too narrow, by our tests."], "caution": "Some of these results are doubtful; see the notes after them.", "values": {"host_band_gap_eV": 3.21, "stable_charges": null, "transition_levels": [{"charges": "0/-1", "above_valence_band_eV": null, "below_conduction_band_eV": null}, {"charges": "-1/-2", "above_valence_band_eV": null, "below_conduction_band_eV": null}, {"charges": "-2/-3", "above_valence_band_eV": 1.48, "below_conduction_band_eV": 1.72}], "formation_energy_with_fermi_level_at_valence_band_top_eV": {"0": null, "-1": null, "-2": 3.95, "-3": 5.44}, "formation_energy_with_fermi_level_in_mid_gap_eV": 0.63, "growth_for_these_energies": {"favours_the_defect": "most", "chemical_potentials_from_elements_at_0_K_eV": {"Al": -3.22}, "in_equilibrium_with": ["solid P₄S₁₀ from the Materials Project", "solid Al₂P₄S₁₃ (structure by analogy)"]}, "opposite_growth": {"chemical_potentials_from_elements_at_0_K_eV": {"Al": -2.51}, "in_equilibrium_with": ["elemental P", "solid Al₂S₃ from the Materials Project"], "adds_to_formation_energy_eV": 0.71}, "unpaired_electrons": {"-1": 0, "-2": 1, "-3": 0}}, "structure": {"cell": {"a": 17.579, "b": 10.152, "c": 6.72, "beta": 106.93}, "sites": [["Al", "2a", 0, 0, 0], ["Al", "2a", 0, 0.3489, 0], ["Al", "4c", 0.1741, 0.5222, 0.0011], ["P", "4c", 0.015, 0.6827, 0.1686], ["P", "4c", 0.1462, 0.1757, 0.8327], ["P", "4c", 0.1881, 0.1874, 0.1693], ["S", "4c", 0.08, 0.8466, 0.2535], ["S", "4c", 0.0773, 0.0158, 0.7556], ["S", "4c", 0.0784, 0.1773, 0.2327], ["S", "4c", 0.0853, 0.5127, 0.2326], ["S", "4c", 0.087, 0.6712, 0.7557], ["S", "4c", 0.0859, 0.3555, 0.7675], ["S", "4c", 0.246, 0.3584, 0.2469], ["S", "4c", 0.2467, 0.1782, 0.7478], ["S", "4c", 0.2485, 0.5214, 0.7483]], "relaxed_in": "r²SCAN+rVV10", "starting_structure": "a calculated one from the Materials Project"}, "ground_state": {"method": "r²SCAN+rVV10", "program": "our DFT code", "energy_above_hull_meV_per_atom": 0, "magnetic_order": "none"}, "notes_on_the_results": {"notes": ["Aligned by the mean electrostatic potential, HSE06's valence-band top lies 0.43 eV below r²SCAN+rVV10's, and its conduction-band bottom 0.21 eV above r²SCAN+rVV10's, whose gap is 2.57 eV with the supercell's settings. Unless it is said below, a deep level stays put while those edges move, so its depth changes by that edge's shift.", "It isn't clear whether one of its orbitals shifts with a band edge from r²SCAN to HSE06, which leaves its level (−1/−2) unsettled.", "At a charge of −1, its 6 nearest S (at first 2.47 Å away) move about 0.15 Å outwards. At a charge of −2, with one unpaired electron and 59% of the atoms' spin on seven S, its 6 nearest S (at first 2.47 Å away) move about 0.15 Å outwards. At a charge of −3, its 6 nearest S (at first 2.47 Å away) move about 0.15 Å outwards.", "The following capture's numbers are only for information, and aren't settled, since its level may in truth be shallow. At a charge of −2 the defect can capture an electron from the conduction-band bottom, which frees 1.72 eV. The atoms then move, by 1.0 amu^½ Å in mass-weighted distance, and give 0.18 eV to phonons, so the emission peaks at 1.54 eV. Of that relaxation, 0.12 eV is the correction for the cell's size, mostly for the ions' polarisation beyond it. The motion and its forces are only those within the cell. They relax too little within the cell for the phonons' energy to be told from noise, but by a classical estimate the band is 0.23 eV wide at half its height at 300 K. As it came, that energy is 43 meV, for a Huang–Rhys factor of 4.3, which is only for information. The two states' parabolas cross 3.2 eV up, which is the classical barrier to capture without light. Any error in HSE06's gap passes into these energies.", "The charge +1 would be stable if its energy weren't taken to move with the valence-band top from r²SCAN to HSE06. In our runs HSE06 gave about two thirds of such defects a positive charge, so any level near that band may be wrong, and +1 may be stable. The hole at a charge of 0 may then be deep, so that charge's energy and levels aren't settled. Two or more of the vacancy's holes can bond the anions around it in many ways, and the search began from few of those. In our tests on cations' vacancies a wider one lowered some states by over 1 eV, and changed the stable charges of 25 of 38, mostly by adding a positive one low in the gap. So at the charges that hold that many holes the energy may be too high, and a stable charge or a level may be missing or wrong. A separate search, for the crystal's doping limits, found this defect lower, with a formation energy at the valence-band top of 2.28 eV at a charge of +2, though perhaps on another site. So a stable charge or a level may be missing or wrong here.", "These numbers aren't settled, and are only for information. The charges that came out stable are 0, −1, −2 and −3. With the Fermi level at the valence-band top, the formation energy came out at 2.77 eV at a charge of 0 and 2.99 eV at −1. Counted from the valence-band top, the runs put the level (0/−1) at 0.22 eV and the level (−1/−2) at 0.97 eV.", "With the Fermi level at the valence-band top, the formation energy is 3.73 eV at a charge of +1. By these runs that charge is never stable, and in a larger cell the defect may not keep it.", "With the Fermi level less than 1.39 eV below the conduction-band bottom its energy is below zero, so it would form until it had pushed the Fermi level back.", "The size correction reaches 2.3 eV, so the energy at a charge of −3 is less sure. The depth of the level (−2/−3) is nearly all the valence-band top's move to HSE06's and the size correction, so it may in truth be shallow. HSE06 often makes so wide a gap too narrow, by a few tenths of an eV or, in the widest, by over 2 eV, so levels may lie further from one edge or both than is given, and one just inside the true gap may be missed. The edges' error also passes into the formation energies of charged states, and of those with a shallow or localised carrier."]}, "run_times": {"this_property": ["Our DFT code, r²SCAN single point (28 atoms, 24 k-points): 21 s on 4 vCPUs (AMD EPYC).", "Our DFT code, r²SCAN single point (28 atoms, 60 k-points): 12 s on 16 vCPUs (AMD EPYC).", "Our DFT code, r²SCAN single point with band energies, 3 runs (28 atoms): from 12 s (24 k-points, bands at 17 k-points) to 31 s (24 k-points, bands at 67 k-points) on 16 vCPUs (AMD EPYC), summing to 55 s.", "Our DFT code, HSE06 single point with band energies (28 atoms, 30 k-points, bands at 3 k-points): 3.5 min on 32 vCPUs (AMD EPYC).", "Our DFT code, r²SCAN DFPT Γ-point phonons, permittivity and Born charges with their ground state (28 atoms, 32 k-points, further k-points of its own for the field's response): 3.2 min on 16 vCPUs (AMD EPYC).", "pydefect, finite-size charge corrections, 26 runs: 2 to 5 s each on 4 vCPUs, summing to 57 s.", "Its runs, timed or not, include those on the perfect crystal, and any on an element, but not those behind its hull of competing phases."]}}